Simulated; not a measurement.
{"formula": "Y2CuSb", "space_group": "Amm2", "property": "relaxed structure and formation energy", "method": {"name": "r²SCAN", "program": "dft", "known_error": "On compounds other than oxides and halides in our tests, it missed measured formation enthalpies by 0.06 eV per atom and volumes by 1.6% on average. Its competing phases and elements may have used any of our builds. Put on one zero, their energies agreed within 0.13 meV per atom in nine of ten, but about one magnetic run in fifty ended in another state."}, "notes": ["A learned potential took the relaxation's first steps, and DFT finished it. No distortion of lower symmetry was looked for, except any that an order of spins or orbitals brings, so the crystal may be unstable against one.", "The values with spin–orbit coupling rest on a further run, with no atom moved and the spins started along c. All the others leave it out.", "The hull is built from a list of measured and predicted phases of these elements, in the same method. Most of those were relaxed by a learned potential and then loosely by DFT, which in a few left the potential's cell as it was.", "In our tests the cohesive energies of 22 transition metals missed by 0.4 eV per atom on average, and a compound carries its elements' errors in proportion.", "The states at the Fermi level are averaged over about 0.1 eV.", "A label such as Y1 counts that element's sites, in the structure's order.", "The formation energy is relative to hcp Y (ferromagnetic in r²SCAN, unlike the real metal; the moments lower that metal by about 40 meV per Y atom), fcc Cu and rhombohedral Sb.", "Our list of phases has no other structure of this formula, so none was compared.", "r²SCAN can give a metal moments that are too large, or that the real one lacks, and can choose the wrong order."], "values": {"formation_energy_eV_per_atom": -0.768, "energy_above_hull_meV_per_atom": 53, "cohesive_energy_eV_per_atom": 4.44, "band_gap_eV": 0.0, "states_at_fermi_level_per_eV_per_atom": 0.47, "unenhanced_sommerfeld_coefficient_mJ_per_K2_per_mol_of_atoms": 1.11, "density_g_per_cm3": 6.13, "volume_Å3_per_atom": 24.61, "magnetic_order": "antiferromagnetic", "kind_of_order_is_decided_in_this_method": true, "net_moment_μB_per_formula_unit": 0.0, "formation_energy_with_spin_orbit_eV_per_atom": -0.767, "band_gap_with_spin_orbit_eV": 0.0, "states_at_fermi_level_with_spin_orbit_per_eV_per_atom": 0.47, "dimensions_of_bonding": 3, "is_polar": true, "nearest_neighbours_Å": {"Cu–Sb": 2.73, "Y–Cu": 2.96}, "neighbours": {"Y1": "3 Cu (1 at 2.96 and 2 at 3.38 Å), 4 Sb at 3.10 Å and 4 Y at 3.75 Å", "Y2": "4 Cu at 3.03 Å, 3 Sb (2 at 3.19 and 1 at 3.22 Å) and 4 Y at 3.75 Å", "Cu": "2 Sb at 2.73 Å and 7 Y (1 at 2.96, 4 at 3.03 and 2 at 3.38 Å)", "Sb": "2 Cu at 2.73 Å (100° apart) and 7 Y (4 at 3.10, 2 at 3.19 and 1 at 3.22 Å)"}, "lowest_mixture_of_other_formulas": [{"formula": "YCu", "space_group": "Pnma", "share_of_atoms": 0.5, "formation_energy_eV_per_atom": -0.242, "structure_is_from": "the Materials Project"}, {"formula": "YSb", "space_group": "Fm-3m", "share_of_atoms": 0.5, "formation_energy_eV_per_atom": -1.399, "structure_is_from": "the Materials Project"}], "energy_above_that_mixture_meV_per_atom": 53}, "structure": {"cell": {"a": 4.182, "b": 4.192, "c": 11.229}, "sites": [["Y", "2a", 0, 0, 0], ["Y", "2b", 0.5, 0, 0.2946], ["Cu", "2a", 0, 0, 0.7366], ["Sb", "2b", 0.5, 0, 0.5809]], "relaxed_in": "r²SCAN", "before_relaxation": {"source": "a calculated one from the Alexandria database", "space_group": "Amm2", "cell": {"a": 4.223, "b": 4.211, "c": 11.183}, "sites": [["Y", "2a", 0, 0, 0], ["Y", "2b", 0.5, 0, 0.2919], ["Cu", "2a", 0, 0, 0.7346], ["Sb", "2b", 0.5, 0, 0.5766]]}}, "run_times": {"relaxation_and_ground_state": ["The learned potential PET-MAD, first guess at the structure, which DFT may not use (4 atoms): 10 s on 4 vCPUs (AMD EPYC).", "r²SCAN single point, 11 runs: from 6 s (4 atoms, 420 k-points, light settings) to 56 s (8 atoms, 288 k-points, spin-polarised, light settings) on 4 vCPUs (AMD EPYC), summing to 3.6 min.", "r²SCAN single point, 4 runs (spin-polarised): from 23 s (8 atoms, 200 k-points, light settings) to 33 s (8 atoms, 1,080 k-points) on 16 vCPUs (AMD EPYC), summing to 2.0 min.", "r²SCAN relaxation, 3 runs (spin-polarised): from 14 s (4 atoms, 420 k-points, 5 steps) to 56 s (4 atoms, 2,160 k-points, 5 steps) on 16 vCPUs (AMD EPYC), summing to 86 s.", "r²SCAN single point with band energies (8 atoms, 1,080 k-points, bands at 207 k-points, spin-polarised): 43 s on 16 vCPUs (AMD EPYC).", "r²SCAN single point with density of states (8 atoms, 96 k-points, 768-point k-mesh for the density of states, spin-polarised): 11 s on 16 vCPUs (AMD EPYC).", "r²SCAN+SOC single point with density of states (8 atoms, 96 k-points, 768-point k-mesh for the density of states): 30 s on 16 vCPUs (AMD EPYC).", "Together these used 92 vCPU-minutes."]}}